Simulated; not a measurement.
{"formula": "TlPaCl5", "space_group": "C2/c", "property": "altermagnetism and spin splitting", "method": {"name": "r²SCAN+rVV10", "program": "dft", "known_error": "Its classing of a given order agreed with a second analysis for all 137 antiferromagnets in our tests, and r²SCAN overstated the largest splitting by 40% in the one metal that we set against photoemission (Yang et al., arXiv:2405.12575)."}, "notes": ["These values belong to the calculated collinear order, which may well not be the real one, and another order would have others.", "In the calculated order, spins are opposed in all of the Pa–Pa pairs at 5.53 Å and in none at 6.81 Å. The real crystal's pattern can be another.", "The remaining notes are on the crystal's structure and ground state.", "Few compounds of Pa have been made, so a missing competing phase is likelier than usual.", "A partly filled 5f shell has several states in r²SCAN, and a calculation can end in one that is up to 0.1 eV per atom above the lowest, with another gap and another ranking of the magnetic orders.", "The moments on protactinium are the spins alone, without the orbital moment, which opposes the spin and is usually as large or larger. The real moments on protactinium, and their order, may be quite different, or they may vanish.", "r²SCAN puts the filled 5f levels of protactinium too high and the empty ones too low, so the real gap may be much wider than r²SCAN's, as it was by 1.5 to 2 eV in our tests of three dioxides.", "With spin–orbit coupling a gap in r²SCAN+rVV10 is usually too narrow, so it needn't be nearer the real one than the gap without.", "r²SCAN+rVV10 can choose the wrong magnetic order, or give one to a crystal that really has none."], "caution": "Some of these results are doubtful; see the notes after them.", "structure": {"cell": {"a": 11.471, "b": 7.34, "c": 11.065, "beta": 114.12}, "sites": [["Tl", "4e", 0, 0.5026, 0.25], ["Pa", "4a", 0, 0, 0], ["Cl", "4e", 0, 0.0391, 0.25], ["Cl", "8f", 0.1167, 0.3141, 1.0368], ["Cl", "8f", 0.2118, 0.1728, 0.6241]], "relaxed_in": "r²SCAN+rVV10", "starting_structure": "a calculated one from the Alexandria database"}, "values": {"is_altermagnet": true, "largest_spin_moment_within_a_sphere_μB": 0.91, "wave_type": "d", "mean_splitting_in_the_top_1_eV_of_filled_states_eV": 0.004, "mean_splitting_in_the_bottom_1_eV_of_empty_states_eV": 0.008, "largest_splitting_in_those_filled_states_eV": 0.011, "is_clearly_below_other_sorts_of_order": false, "best_other_order_less_best_altermagnet_meV_per_magnetic_atom": 0.0}, "ground_state": {"method": "r²SCAN+rVV10", "program": "dft", "energy_above_hull_meV_per_atom": 59, "magnetic_order": "antiferromagnetic", "kind_of_order_is_decided_in_this_method": false}, "notes_on_the_results": {"notes": ["It is an altermagnet, of d-wave type. No translation or inversion takes one spin's atoms to the other's, but a twofold rotation does. So the two spins' bands are split, with a sign that changes across two surfaces through Γ. Of the orders that were searched, the best that isn't an altermagnet lies within 0.5 meV per Pa of it, which is too close to rank. That compares the best order of each sort on the structure and k-points of the search's rougher runs, and so leaves out what each gains by relaxing. An order that alternates from cell to cell is no altermagnet. For each of the 5 distinct ways to double the cell, the one that is most like this order was also run, with no atom moved from this order's own relaxed structure. The lowest of those, which alternates across the (110) planes, lies within 0.5 meV per Pa of it, which is too close to rank. The energy that is given for the best other order counts the lowest of the doubled cells too.", "The splittings leave out spin–orbit coupling, and are between each band and the same band of the other spin at its k-point. A mean splitting is over a mesh of 251 k-points that is skewed to keep off the planes where symmetry allows no splitting. The largest splitting found in the top 1 eV of the filled states is 0.011 eV, between −0.01 and 0.00 eV from the valence top, at a point near k = (0.43, 0.43, −0.24). Bands are paired in order of energy, which understates a splitting where they cross. Here k is in the reciprocal axes of the conventional cell.", "The remaining notes are on the crystal's structure and ground state.", "The crystal's relaxation moved far from the starting structure.", "The magnetic order is undecided, since the lowest states are too close to rank with confidence.", "The gap depends on the order: in r²SCAN+rVV10 and on the same k-points, another state, with a net moment of 1.0 μB per formula unit, has a gap that is 0.13 eV narrower."]}, "run_times": {"this_property": ["r²SCAN+rVV10 single point with band energies (14 atoms, 96 k-points, bands at 125 k-points, spin-polarised): 82 s on 16 vCPUs (Intel Xeon).", "r²SCAN+rVV10 single point, 6 runs (spin-polarised): from 21 s (14 atoms, 64 k-points) to 39 s (28 atoms, 32 k-points) on 16 vCPUs (Intel Xeon), summing to 3.0 min.", "Together these used 69 vCPU-minutes."]}}